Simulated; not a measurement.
{"material": "amorphous Y₂O₃ on InAs", "family": "amorphous insulators on silicon, germanium and other cubic channels", "design": {"channel": "InAs", "host": "Y", "guest": "Y", "share": 0.3, "nitrogen": 0}, "what": "one periodic stack of partly crystallised Y₂O₃ and InAs(001), with two interfaces", "formula": "In48Y58As40O99", "method": "A stack is periodic, with two abrupt interfaces on InAs(001), and has no native oxide, interlayer, hydrogen or fixed charge. Both of the channel's faces end in In. The insulator has just enough extra anions to take the electrons of the faces' cut bonds. The insulator was melted and quenched between the faces by the learned potential PET-MAD, with every mass set to 25 u, under restraints that keep the channel whole, its back bonds free of anions, the anions apart and the film unpolarised. Then r²SCAN relaxed it for up to about eight steps at one k-point, with the channel's inner planes held, and lined up the two sides by the potentials at their atoms. The insulator's edges are medians over 6 cells of the glass alone, which PET-MAD quenched and r²SCAN relaxed. They are from PBE0 with 1/ε∞ of exact exchange, in one snapshot of PET-MAD's zero-point and 300 K vibrations. The channel's edges are HSE06's at r²SCAN's lattice, with the valence edge raised as spin–orbit coupling raises r²SCAN's. The code is our DFT code, but for the channel's lattice and spin–orbit shift and the glass's ε∞, which are VASP's.", "check_against_measurements": {"summary": "This method failed its check, against internal photoemission from one group on 12 channels and photoemission from seven groups on silicon. Between channels, a change in the insulator's conduction edge over the channel's valence edge was 0.68 eV off (root mean square), where 0.5 was allowed and predicting no change gives 0.70. A change of insulator was 0.69 eV off for electrons, against 0.64, and 0.87 for holes, against 0.92. Without silica, both were about twice as far off as predicting no change. Against internal photoemission, the conduction edges of insulators other than silica lay 0.5 eV too low on silicon, on average, and 0.5 eV too high on germanium. Barriers for holes were 0.7 eV too high on average, and Al₂O₃'s and HfO₂'s on silicon 0.9 to 2.3 eV too high. Nine of the alloy channels weren't compared, SiGe among them. The channel's gap, which the barrier for electrons subtracts, is unchecked, as are the density, the permittivity and the bonds.", "properties": {}}, "caveats": ["The potential feels no long-range field, and it sets where the ions near the interface end up, and so the interface's dipole. Melting eight pairs again in r²SCAN moved their mean barriers by up to 0.7 eV, and the standard errors leave that out.", "A stack has a gap if r²SCAN gives it over 0.3 eV at its one k-point. The others are averaged in, and the mean is unsound if they are the majority.", "By our own rule, a cell is partly crystallised if its cations' strongest Bragg peak is over half a perfect crystal's. Glassy ones have 0.15 to 0.4 of it, and some lie between.", "The hybrid's gaps of these glasses can miss those of real films by about 2 eV either way. Silica's is 9.9 eV against a measured 8.9 (Afanas'ev and Stesmans, 2000)."], "this_stack": {"electron_barrier_ev": 2.981, "hole_barrier_ev": 2.246, "r2scan_gap_at_one_k_point_ev": 1.084}, "mean_of_all_stacks": {"electron_barrier_ev": 2.838, "hole_barrier_ev": 2.389, "percent_with_a_gap": 100.0}, "partly_crystallised": true, "strongest_bragg_peak_of_the_cations": 0.777, "mean_atom_of_the_channel_faces": {"bonds_to_insulator_anions": 2.375, "bonds_to_insulator_cations": 0.0, "bonds_along_the_face": 0.0, "share_with_under_four_bonds": 0.0}, "largest_force_left_ev_angstrom": 0.119, "quench_ps": 13.8, "structure_from_learned_potential": {"lattice_angstrom": [[12.219, 0.0, 0.0], [0.0, 12.219, 0.0], [0.0, 0.0, 33.088]], "sites_fractional": [["In", 0.038, 0.015, 0.4719], ["In", 0.2572, 0.2601, 0.4602], ["In", 0.9946, 0.4751, 0.4737], ["In", 0.2624, 0.7688, 0.4662], ["In", 0.4905, 0.0002, 0.4603], ["In", 0.7713, 0.275, 0.4648], ["In", 0.5118, 0.5337, 0.4669], ["In", 0.744, 0.7365, 0.4603], ["As", 0.1193, 0.3757, 0.4167], ["As", 0.3818, 0.1344, 0.4146], ["As", 0.1275, 0.8789, 0.4173], ["As", 0.3731, 0.6308, 0.4178], ["As", 0.6259, 0.3856, 0.4203], ["As", 0.8751, 0.1161, 0.4221], ["As", 0.6247, 0.8742, 0.4163], ["As", 0.8837, 0.616, 0.4193], ["In", 0.9957, 0.2451, 0.3715], ["In", 0.252, 0.0026, 0.3695], ["In", 0.9995, 0.7486, 0.3708], ["In", 0.2474, 0.4983, 0.3708], ["In", 0.5084, 0.2586, 0.3692], ["In", 0.7523, 0.001, 0.3706], ["In", 0.5015, 0.7502, 0.3692], ["In", 0.7531, 0.5042, 0.3698], ["As", 0.125, 0.125, 0.3231], ["As", 0.375, 0.375, 0.3231], ["As", 0.125, 0.625, 0.3231], ["As", 0.375, 0.875, 0.3231], ["As", 0.625, 0.125, 0.3231], ["As", 0.875, 0.375, 0.3231], ["As", 0.625, 0.625, 0.3231], ["As", 0.875, 0.875, 0.3231], ["In", 0.0, 0.0, 0.277], ["In", 0.25, 0.25, 0.277], ["In", 0.0, 0.5, 0.277], ["In", 0.25, 0.75, 0.277], ["In", 0.5, 0.0, 0.277], ["In", 0.75, 0.25, 0.277], ["In", 0.5, 0.5, 0.277], ["In", 0.75, 0.75, 0.277], ["As", 0.125, 0.375, 0.2308], ["As", 0.375, 0.125, 0.2308], ["As", 0.125, 0.875, 0.2308], ["As", 0.375, 0.625, 0.2308], ["As", 0.625, 0.375, 0.2308], ["As", 0.875, 0.125, 0.2308], ["As", 0.625, 0.875, 0.2308], ["As", 0.875, 0.625, 0.2308], ["In", 0.0, 0.25, 0.1846], ["In", 0.25, 0.0, 0.1846], ["In", 0.0, 0.75, 0.1846], ["In", 0.25, 0.5, 0.1846], ["In", 0.5, 0.25, 0.1846], ["In", 0.75, 0.0, 0.1846], ["In", 0.5, 0.75, 0.1846], ["In", 0.75, 0.5, 0.1846], ["As", 0.125, 0.125, 0.1385], ["As", 0.375, 0.375, 0.1385], ["As", 0.125, 0.625, 0.1385], ["As", 0.375, 0.875, 0.1385], ["As", 0.625, 0.125, 0.1385], ["As", 0.875, 0.375, 0.1385], ["As", 0.625, 0.625, 0.1385], ["As", 0.875, 0.875, 0.1385], ["In", 0.0044, 0.9974, 0.0923], ["In", 0.2453, 0.2518, 0.0912], ["In", 0.0007, 0.5008, 0.09], ["In", 0.2486, 0.7512, 0.0945], ["In", 0.5022, 0.001, 0.0907], ["In", 0.7464, 0.2524, 0.0926], ["In", 0.5024, 0.4993, 0.0932], ["In", 0.7525, 0.7459, 0.0906], ["As", 0.1235, 0.3754, 0.0395], ["As", 0.3749, 0.1309, 0.0447], ["As", 0.1322, 0.8719, 0.0464], ["As", 0.3837, 0.6376, 0.0488], ["As", 0.6237, 0.3788, 0.0456], ["As", 0.8737, 0.1238, 0.0492], ["As", 0.631, 0.874, 0.0417], ["As", 0.8771, 0.6244, 0.04], ["In", 0.9645, 0.2647, 0.9995], ["In", 0.2689, 0.9872, 0.001], ["In", 0.9992, 0.763, 0.9972], ["In", 0.2778, 0.5009, 0.0045], ["In", 0.4871, 0.268, 0.9988], ["In", 0.7771, 0.985, 0.9991], ["In", 0.4855, 0.7711, 0.9966], ["In", 0.7582, 0.4866, 0.9959], ["O", 0.2535, 0.9743, 0.8185], ["Y", 0.4967, 0.513, 0.7082], ["Y", 0.4787, 0.8155, 0.5366], ["O", 0.6312, 0.641, 0.4926], ["Y", 0.5309, 0.0073, 0.9298], ["O", 0.5742, 0.5918, 0.8684], ["O", 0.3364, 0.3736, 0.4984], ["Y", 0.7487, 0.9896, 0.8763], ["O", 0.9456, 0.2979, 0.5838], ["Y", 0.9874, 0.9664, 0.7029], ["O", 0.7283, 0.053, 0.9447], ["O", 0.3983, 0.3996, 0.9742], ["O", 0.0896, 0.4175, 0.5298], ["Y", 0.7605, 0.5111, 0.8721], ["Y", 0.0022, 0.7609, 0.8822], ["O", 0.3795, 0.1829, 0.8239], ["Y", 0.7138, 0.532, 0.647], ["O", 0.0402, 0.8248, 0.816], ["O", 0.8022, 0.2132, 0.6442], ["Y", 0.2625, 0.7204, 0.9256], ["O", 0.1049, 0.197, 0.6794], ["O", 0.677, 0.4216, 0.7056], ["Y", 0.2332, 0.7904, 0.8259], ["Y", 0.2296, 0.5267, 0.5215], ["O", 0.5965, 0.6674, 0.6893], ["Y", 0.1858, 0.0545, 0.6407], ["O", 0.1414, 0.1217, 0.5762], ["Y", 0.7786, 0.7576, 0.5844], ["Y", 0.2745, 0.0283, 0.5368], ["O", 0.6049, 0.12, 0.7923], ["Y", 0.2287, 0.2897, 0.8216], ["O", 0.5817, 0.0922, 0.8732], ["O", 0.4012, 0.9064, 0.9735], ["Y", 0.0084, 0.0125, 0.9346], ["O", 0.9191, 0.9079, 0.9801], ["O", 0.8266, 0.8026, 0.5115], ["O", 0.8173, 0.0326, 0.7021], ["Y", 0.2704, 0.3761, 0.9195], ["O", 0.0013, 0.0131, 0.6403], ["O", 0.4237, 0.3438, 0.7177], ["O", 0.8577, 0.9174, 0.5827], ["Y", 0.4841, 0.0203, 0.6952], ["Y", 0.0404, 0.2376, 0.5329], ["Y", 0.4693, 0.4929, 0.824], ["O", 0.3251, 0.5785, 0.6968], ["O", 0.0744, 0.0847, 0.8726], ["O", 0.6499, 0.6212, 0.5891], ["O", 0.9386, 0.0725, 0.5227], ["O", 0.5802, 0.9953, 0.6391], ["O", 0.9744, 0.5098, 0.7752], ["O", 0.4572, 0.6901, 0.9423], ["O", 0.4096, 0.1427, 0.5321], ["Y", 0.4849, 0.2485, 0.877], ["Y", 0.772, 0.007, 0.6357], ["Y", 0.9954, 0.234, 0.7561], ["O", 0.3199, 0.7013, 0.5214], ["O", 0.301, 0.76, 0.7611], ["Y", 0.7566, 0.7587, 0.7111], ["O", 0.1198, 0.6173, 0.4768], ["Y", 0.0057, 0.7189, 0.5105], ["O", 0.8194, 0.1664, 0.8725], ["Y", 0.488, 0.7722, 0.7508], ["Y", 0.2515, 0.5801, 0.7623], ["O", 0.0959, 0.645, 0.5589], ["Y", 0.5082, 0.7673, 0.8732], ["O", 0.9115, 0.3333, 0.7093], ["O", 0.1781, 0.946, 0.7004], ["O", 0.0508, 0.4686, 0.6413], ["Y", 0.2293, 0.5124, 0.6437], ["O", 0.5417, 0.3347, 0.8131], ["O", 0.6259, 0.8587, 0.5715], ["O", 0.4028, 0.9413, 0.5707], ["O", 0.941, 0.7968, 0.7091], ["O", 0.1889, 0.9139, 0.5967], ["Y", 0.9779, 0.292, 0.65], ["O", 0.6264, 0.876, 0.9027], ["Y", 0.7452, 0.2519, 0.7048], ["Y", 0.2254, 0.0355, 0.7588], ["O", 0.9741, 0.1858, 0.9444], ["Y", 0.4633, 0.0138, 0.8218], ["O", 0.3477, 0.1301, 0.6682], ["O", 0.916, 0.326, 0.4901], ["O", 0.4978, 0.8386, 0.8121], ["O", 0.1803, 0.0127, 0.9497], ["O", 0.834, 0.5926, 0.6898], ["O", 0.1606, 0.1363, 0.4906], ["O", 0.5752, 0.1796, 0.7025], ["Y", 0.7601, 0.2631, 0.5819], ["O", 0.6242, 0.892, 0.7325], ["O", 0.4673, 0.5929, 0.768], ["O", 0.8981, 0.6434, 0.6104], ["O", 0.3647, 0.9063, 0.4884], ["O", 0.6823, 0.3182, 0.5197], ["O", 0.3409, 0.6959, 0.8678], ["O", 0.4135, 0.4205, 0.885], ["Y", 0.9889, 0.6929, 0.7717], ["Y", 0.248, 0.0314, 0.8866], ["Y", 0.5401, 0.0555, 0.5745], ["O", 0.031, 0.0518, 0.7625], ["Y", 0.7281, 0.0253, 0.7613], ["O", 0.3015, 0.4367, 0.8], ["O", 0.405, 0.0523, 0.7543], ["O", 0.8231, 0.3378, 0.9772], ["Y", 0.0242, 0.9739, 0.5745], ["O", 0.8112, 0.969, 0.8137], ["O", 0.1399, 0.6283, 0.8146], ["Y", 0.9704, 0.4982, 0.5777], ["O", 0.5187, 0.4826, 0.5308], ["O", 0.4315, 0.7279, 0.597], ["Y", 0.8104, 0.4986, 0.7513], ["O", 0.5299, 0.4638, 0.6419], ["O", 0.6881, 0.5281, 0.9421], ["O", 0.6533, 0.3396, 0.886], ["O", 0.3103, 0.3544, 0.6453], ["O", 0.5501, 0.2496, 0.5905], ["Y", 0.9859, 0.988, 0.8246], ["O", 0.2468, 0.548, 0.9457], ["O", 0.8934, 0.3954, 0.8778], ["O", 0.4211, 0.844, 0.6882], ["O", 0.8062, 0.6738, 0.766], ["O", 0.172, 0.6932, 0.6429], ["O", 0.9128, 0.6186, 0.8617], ["Y", 0.7172, 0.2687, 0.8237], ["O", 0.0374, 0.2911, 0.8146], ["Y", 0.238, 0.7439, 0.5838], ["O", 0.2945, 0.544, 0.5845], ["O", 0.1151, 0.6535, 0.7236], ["O", 0.0882, 0.8856, 0.5174], ["O", 0.7782, 0.4414, 0.5929], ["O", 0.748, 0.4412, 0.8104], ["Y", 0.4798, 0.2872, 0.6511], ["O", 0.3129, 0.2065, 0.9023], ["Y", 0.9942, 0.6482, 0.6673], ["O", 0.4095, 0.9492, 0.8847], ["Y", 0.0216, 0.4856, 0.8372], ["Y", 0.4905, 0.2991, 0.5285], ["O", 0.7221, 0.0891, 0.5753], ["O", 0.8862, 0.5628, 0.5209], ["O", 0.1725, 0.8403, 0.8862], ["Y", 0.553, 0.8082, 0.6384], ["O", 0.5938, 0.9982, 0.5097], ["O", 0.7371, 0.8209, 0.6462], ["Y", 0.7714, 0.9769, 0.5274], ["Y", 0.7095, 0.5103, 0.5357], ["Y", 0.2488, 0.7728, 0.6955], ["O", 0.8099, 0.2048, 0.7674], ["Y", 0.7371, 0.2352, 0.9288], ["Y", 0.5164, 0.5233, 0.927], ["O", 0.2026, 0.2168, 0.7599], ["O", 0.0726, 0.7254, 0.9438], ["Y", 0.4787, 0.2268, 0.7656], ["O", 0.1398, 0.373, 0.8764], ["Y", 0.9897, 0.2506, 0.8799], ["Y", 0.4742, 0.5573, 0.5895], ["O", 0.5488, 0.1994, 0.9467], ["O", 0.918, 0.9175, 0.8876], ["Y", 0.2621, 0.2659, 0.6986]]}, "structure_after_r2scan": {"lattice_angstrom": [[12.219, 0.0, 0.0], [0.0, 12.219, 0.0], [0.0, 0.0, 33.088]], "sites_fractional": [["In", 0.0238, 0.015, 0.4704], ["In", 0.2677, 0.2437, 0.4632], ["In", 0.989, 0.4731, 0.4722], ["In", 0.2572, 0.7601, 0.463], ["In", 0.474, 0.0265, 0.4674], ["In", 0.767, 0.266, 0.466], ["In", 0.5079, 0.5258, 0.4663], ["In", 0.7388, 0.7359, 0.4597], ["As", 0.1241, 0.3681, 0.4191], ["As", 0.3778, 0.1311, 0.4092], ["As", 0.1223, 0.878, 0.4169], ["As", 0.3746, 0.6265, 0.4163], ["As", 0.6249, 0.3805, 0.4205], ["As", 0.8715, 0.1157, 0.4207], ["As", 0.6153, 0.8827, 0.4216], ["As", 0.8802, 0.6151, 0.4184], ["In", 0.9975, 0.2464, 0.3725], ["In", 0.2473, 0.9976, 0.369], ["In", 0.998, 0.7472, 0.3711], ["In", 0.2444, 0.4943, 0.3721], ["In", 0.5081, 0.2584, 0.3688], ["In", 0.7462, 0.9954, 0.372], ["In", 0.5044, 0.7537, 0.3713], ["In", 0.7505, 0.5018, 0.3703], ["As", 0.125, 0.125, 0.3231], ["As", 0.375, 0.375, 0.3231], ["As", 0.125, 0.625, 0.3231], ["As", 0.375, 0.875, 0.3231], ["As", 0.625, 0.125, 0.3231], ["As", 0.875, 0.375, 0.3231], ["As", 0.625, 0.625, 0.3231], ["As", 0.875, 0.875, 0.3231], ["In", 0.0, 0.0, 0.277], ["In", 0.25, 0.25, 0.277], ["In", 0.0, 0.5, 0.277], ["In", 0.25, 0.75, 0.277], ["In", 0.5, 0.0, 0.277], ["In", 0.75, 0.25, 0.277], ["In", 0.5, 0.5, 0.277], ["In", 0.75, 0.75, 0.277], ["As", 0.125, 0.375, 0.2308], ["As", 0.375, 0.125, 0.2308], ["As", 0.125, 0.875, 0.2308], ["As", 0.375, 0.625, 0.2308], ["As", 0.625, 0.375, 0.2308], ["As", 0.875, 0.125, 0.2308], ["As", 0.625, 0.875, 0.2308], ["As", 0.875, 0.625, 0.2308], ["In", 0.0, 0.25, 0.1846], ["In", 0.25, 0.0, 0.1846], ["In", 0.0, 0.75, 0.1846], ["In", 0.25, 0.5, 0.1846], ["In", 0.5, 0.25, 0.1846], ["In", 0.75, 0.0, 0.1846], ["In", 0.5, 0.75, 0.1846], ["In", 0.75, 0.5, 0.1846], ["As", 0.125, 0.125, 0.1385], ["As", 0.375, 0.375, 0.1385], ["As", 0.125, 0.625, 0.1385], ["As", 0.375, 0.875, 0.1385], ["As", 0.625, 0.125, 0.1385], ["As", 0.875, 0.375, 0.1385], ["As", 0.625, 0.625, 0.1385], ["As", 0.875, 0.875, 0.1385], ["In", 0.0039, 0.9976, 0.0917], ["In", 0.2444, 0.2527, 0.0906], ["In", 0.0001, 0.5007, 0.0892], ["In", 0.2487, 0.7508, 0.0936], ["In", 0.5015, 0.0009, 0.09], ["In", 0.7462, 0.2521, 0.0921], ["In", 0.5018, 0.4998, 0.0925], ["In", 0.7522, 0.7456, 0.0899], ["As", 0.1209, 0.3735, 0.0382], ["As", 0.3736, 0.1314, 0.0439], ["As", 0.1304, 0.8709, 0.0452], ["As", 0.383, 0.6371, 0.0472], ["As", 0.6212, 0.3763, 0.0447], ["As", 0.8713, 0.1222, 0.0481], ["As", 0.6291, 0.8723, 0.041], ["As", 0.8735, 0.6215, 0.039], ["In", 0.9598, 0.2619, 0.9976], ["In", 0.2673, 0.9876, 0.9999], ["In", 0.9948, 0.7619, 0.9963], ["In", 0.2758, 0.4994, 0.0031], ["In", 0.4843, 0.2676, 0.9968], ["In", 0.7737, 0.9844, 0.9975], ["In", 0.4821, 0.7724, 0.9947], ["In", 0.753, 0.4828, 0.9939], ["O", 0.248, 0.9697, 0.8174], ["Y", 0.4884, 0.5045, 0.7073], ["Y", 0.4652, 0.808, 0.534], ["O", 0.6285, 0.6345, 0.4911], ["Y", 0.5261, 0.0063, 0.9286], ["O", 0.5651, 0.5879, 0.8669], ["O", 0.3382, 0.3753, 0.4963], ["Y", 0.7424, 0.9858, 0.8755], ["O", 0.9514, 0.2983, 0.5834], ["Y", 0.9796, 0.9644, 0.7018], ["O", 0.7215, 0.0513, 0.9433], ["O", 0.3961, 0.3997, 0.9722], ["O", 0.0854, 0.4184, 0.5273], ["Y", 0.7528, 0.5031, 0.8702], ["Y", 0.9923, 0.7557, 0.8807], ["O", 0.3744, 0.1787, 0.8224], ["Y", 0.7028, 0.5232, 0.6454], ["O", 0.0309, 0.8208, 0.8146], ["O", 0.7999, 0.2219, 0.643], ["Y", 0.2535, 0.7169, 0.9239], ["O", 0.092, 0.1941, 0.6798], ["O", 0.6677, 0.4169, 0.7041], ["Y", 0.2228, 0.7863, 0.8249], ["Y", 0.2267, 0.5242, 0.5195], ["O", 0.5884, 0.6579, 0.6866], ["Y", 0.1766, 0.0511, 0.6387], ["O", 0.1362, 0.1169, 0.5738], ["Y", 0.7698, 0.7555, 0.5809], ["Y", 0.2545, 0.0161, 0.5325], ["O", 0.5967, 0.1148, 0.7888], ["Y", 0.2222, 0.2837, 0.8211], ["O", 0.5772, 0.0897, 0.8707], ["O", 0.4054, 0.9138, 0.9737], ["Y", 0.0064, 0.0071, 0.9329], ["O", 0.915, 0.9063, 0.9785], ["O", 0.8278, 0.8072, 0.5082], ["O", 0.8088, 0.0299, 0.7002], ["Y", 0.2634, 0.3724, 0.9182], ["O", 0.9952, 0.0092, 0.6388], ["O", 0.4142, 0.3368, 0.7153], ["O", 0.8469, 0.9153, 0.5815], ["Y", 0.4747, 0.0162, 0.6934], ["Y", 0.0405, 0.2374, 0.5312], ["Y", 0.4609, 0.4887, 0.8227], ["O", 0.3162, 0.5706, 0.6962], ["O", 0.069, 0.0806, 0.8712], ["O", 0.6424, 0.6182, 0.5874], ["O", 0.9275, 0.077, 0.5229], ["O", 0.5696, 0.9807, 0.6369], ["O", 0.9709, 0.5057, 0.7729], ["O", 0.4484, 0.6921, 0.9405], ["O", 0.3771, 0.1427, 0.5088], ["Y", 0.4794, 0.2459, 0.8755], ["Y", 0.7624, 0.9982, 0.6351], ["Y", 0.9866, 0.2281, 0.7551], ["O", 0.3139, 0.6971, 0.5197], ["O", 0.2937, 0.7558, 0.7606], ["Y", 0.7494, 0.7506, 0.7084], ["O", 0.1184, 0.6229, 0.4751], ["Y", 0.0013, 0.7202, 0.5094], ["O", 0.8147, 0.1622, 0.8706], ["Y", 0.4793, 0.7672, 0.751], ["Y", 0.2429, 0.5755, 0.7612], ["O", 0.0933, 0.643, 0.5568], ["Y", 0.5011, 0.7653, 0.8723], ["O", 0.9012, 0.3336, 0.7101], ["O", 0.169, 0.9419, 0.699], ["O", 0.0429, 0.4725, 0.6403], ["Y", 0.2226, 0.5099, 0.6426], ["O", 0.5347, 0.3312, 0.8107], ["O", 0.6241, 0.8722, 0.5549], ["O", 0.3965, 0.9474, 0.564], ["O", 0.9304, 0.7947, 0.7062], ["O", 0.1816, 0.9104, 0.5945], ["Y", 0.9716, 0.2985, 0.6508], ["O", 0.62, 0.8727, 0.902], ["Y", 0.7364, 0.2462, 0.7032], ["Y", 0.2175, 0.0297, 0.7579], ["O", 0.9706, 0.1804, 0.9431], ["Y", 0.4569, 0.0102, 0.8205], ["O", 0.3368, 0.1255, 0.6674], ["O", 0.9108, 0.3242, 0.4902], ["O", 0.4953, 0.8355, 0.811], ["O", 0.1787, 0.0084, 0.9482], ["O", 0.8267, 0.5868, 0.6858], ["O", 0.1474, 0.1312, 0.4881], ["O", 0.566, 0.1742, 0.6981], ["Y", 0.7761, 0.2593, 0.579], ["O", 0.6181, 0.883, 0.7292], ["O", 0.4595, 0.5879, 0.7664], ["O", 0.8988, 0.6516, 0.6057], ["O", 0.3629, 0.899, 0.4854], ["O", 0.6839, 0.3176, 0.5206], ["O", 0.3327, 0.6938, 0.8662], ["O", 0.4063, 0.4167, 0.8835], ["Y", 0.9808, 0.688, 0.7707], ["Y", 0.2428, 0.028, 0.885], ["Y", 0.5381, 0.0502, 0.5747], ["O", 0.0232, 0.0461, 0.7615], ["Y", 0.7201, 0.0176, 0.7596], ["O", 0.2943, 0.4301, 0.7977], ["O", 0.3974, 0.0456, 0.7527], ["O", 0.8193, 0.3351, 0.9749], ["Y", 0.0124, 0.9728, 0.5734], ["O", 0.8022, 0.9651, 0.8126], ["O", 0.1317, 0.6243, 0.8133], ["Y", 0.9682, 0.5006, 0.5759], ["O", 0.518, 0.4718, 0.5296], ["O", 0.4273, 0.7269, 0.5949], ["Y", 0.8073, 0.4899, 0.7485], ["O", 0.5189, 0.456, 0.6393], ["O", 0.6786, 0.5217, 0.9406], ["O", 0.6493, 0.3348, 0.883], ["O", 0.2929, 0.3481, 0.6443], ["O", 0.5093, 0.232, 0.5857], ["Y", 0.9771, 0.9844, 0.8238], ["O", 0.243, 0.5449, 0.9442], ["O", 0.889, 0.3926, 0.8783], ["O", 0.4123, 0.8367, 0.6882], ["O", 0.7999, 0.6662, 0.7625], ["O", 0.1663, 0.6908, 0.6418], ["O", 0.9044, 0.6141, 0.8584], ["Y", 0.7102, 0.2598, 0.8216], ["O", 0.0293, 0.286, 0.8134], ["Y", 0.2306, 0.7393, 0.583], ["O", 0.2892, 0.5417, 0.5832], ["O", 0.1073, 0.6535, 0.7225], ["O", 0.0845, 0.8912, 0.5159], ["O", 0.7779, 0.4392, 0.5915], ["O", 0.7485, 0.4314, 0.8083], ["Y", 0.4625, 0.2804, 0.6481], ["O", 0.3066, 0.2038, 0.8999], ["Y", 0.9867, 0.6485, 0.6648], ["O", 0.4043, 0.9458, 0.8835], ["Y", 0.0135, 0.4803, 0.8355], ["Y", 0.4917, 0.2848, 0.5231], ["O", 0.7173, 0.0893, 0.5784], ["O", 0.8827, 0.5635, 0.5191], ["O", 0.1626, 0.8377, 0.885], ["Y", 0.5401, 0.7944, 0.6418], ["O", 0.5984, 0.074, 0.5074], ["O", 0.7237, 0.8141, 0.6422], ["Y", 0.7583, 0.981, 0.5261], ["Y", 0.7066, 0.5048, 0.5342], ["Y", 0.2383, 0.7699, 0.6956], ["O", 0.8025, 0.1956, 0.7653], ["Y", 0.7322, 0.2334, 0.9269], ["Y", 0.5065, 0.5228, 0.9259], ["O", 0.1963, 0.21, 0.7596], ["O", 0.064, 0.7222, 0.9423], ["Y", 0.469, 0.2227, 0.764], ["O", 0.1343, 0.3694, 0.8747], ["Y", 0.984, 0.2469, 0.8789], ["Y", 0.4684, 0.551, 0.5866], ["O", 0.5434, 0.1991, 0.9442], ["O", 0.9114, 0.9139, 0.8861], ["Y", 0.2512, 0.261, 0.6985]]}, "definitions": "The barrier for holes is the channel's valence edge less the insulator's, and that for electrons is the insulator's conduction edge less the channel's. By our own rule, the glass's valence edge passes over one filled level for every 20 anions, which in oxides usually puts it 0.2 to 0.7 eV under the highest, and with nitrogen can put it further. Its conduction edge passes over up to as many empty levels that are spread over fewer than ten atoms.", "run_times": ["r²SCAN and HSE06 on the channel's crystal in our DFT code (8 atoms): 52 s on 16 vCPUs (AMD EPYC).", "melt, quench and vibrations of the glass with PET-MAD, 6 runs (100 atoms): 794 to 1,457 s each on 4 vCPUs (AMD EPYC, Intel Xeon).", "r²SCAN relaxation of the glass in our DFT code, 6 runs (100 atoms): 71 to 793 s each on 16 vCPUs (AMD EPYC, Intel Xeon).", "levels of the glass in our DFT code, once with HSE06 and twice with dielectric-dependent PBE0, 6 runs (100 atoms): 268 to 374 s each on 16 vCPUs (AMD EPYC, Intel Xeon).", "melt and quench of the insulator on the channel with PET-MAD, 10 runs (245 atoms): 550 to 1,357 s each on 16 vCPUs (AMD EPYC, Intel Xeon).", "r²SCAN relaxation of the stack in our DFT code, 10 runs (245 atoms): 278 to 586 s each on 16 vCPUs (AMD EPYC, Intel Xeon)."]}